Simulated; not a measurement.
{"formula": "HfTi3C2", "space_group": "P-3m1", "property": "orbital make-up of the electronic states", "method": {"name": "r²SCAN, with Löwdin's projections of the states", "program": "our DFT code", "known_error": "In our tests on 61 crystals, our DFT code and VASP agreed within 0.05 eV on a centre and 1 point on a share nine times in ten, but another choice of orbitals often changes a share by 10 to 60% of itself, and typically moves a centre by 0.1 eV, or by 0.3 for an early metal's d and 0.7 for a metal's p."}, "notes": ["Our DFT code projects the states on free atoms' orbitals, made orthogonal by Löwdin's method, and our own script averages over energy, so counts and shares are approximate.", "A shell's centre is the mean energy of the middle 80% of its filled states, over all its element's atoms, and its marks are the means around their 10% and 90% points. Its count includes its share of the bonds, so a formally empty shell has one too.", "Energies are from the Fermi level, and states are counted down to −17 eV. A shell may have gaps between its marks, so its centre is a mean and needn't be a level. Weight in a distant band can pull a mark far out, and the centre too.", "Densities of states are of both spins, and are converged to about 5%, except beside narrow peaks and in dips. Those at the Fermi level are averaged over about 0.1 eV, so beside a steep edge they take in its tail.", "The rest of the states lies in shells that aren't named, such as most elements' outer s, or in no orbital, as between the atoms. Most metals' empty p shells aren't projected on, so their neighbours' counts and shares take in part of that weight.", "These states are calculated without spin–orbit coupling, which would split Hf 5d."], "values": {"filled_shells": {"Hf 5d": {"electrons_per_atom": 3.0, "centre_eV": -2.36, "lower_mark_eV": null, "upper_mark_eV": -0.4}, "Ti 3d": {"electrons_per_atom": 2.8, "centre_eV": -1.93, "lower_mark_eV": -5.8, "upper_mark_eV": -0.3}, "C 2p": {"electrons_per_atom": 3.4, "centre_eV": -3.45, "lower_mark_eV": -4.9, "upper_mark_eV": -2.1}}, "states_at_the_fermi_level_per_eV_per_atom": 0.65, "mean_states_per_eV_per_atom_in_ranges_from_the_fermi_level": {"−1.5 to 0 eV": 0.78, "−0.3 to 0 eV": 0.56, "0 to 0.3 eV": 0.99, "0 to 1.5 eV": 0.6}, "shares_at_the_fermi_level_percent": {"Ti 3d": 66, "Hf 5d": 18, "C 2p": 5, "the rest": 11}, "states_at_the_fermi_level_per_eV_per_atom_of_its_element": {"Hf 5d": 0.69, "Ti 3d": 0.85, "C 2p": 0.097}}, "structure": {"cell": {"a": 6.227, "c": 5.04}, "sites": [["Hf", "2d", "1/3", "2/3", 0.2615], ["Ti", "6i", 0.1668, 0.8332, 0.774], ["C", "1a", 0, 0, 0], ["C", "3e", 0.5, 0, 0]], "relaxed_in": "r²SCAN", "starting_structure": "a calculated one from the Alexandria database"}, "ground_state": {"method": "r²SCAN", "program": "our DFT code", "energy_above_hull_meV_per_atom": 67, "magnetic_order": "none"}, "notes_on_the_results": {"notes": ["Part of Hf 5d lies far down, among the s bands, which pull its lower mark down to −7.5 eV, so that isn't given as a value.", "Within 1.5 eV of the Fermi level the density of states, per eV and atom and averaged over about 0.1 eV, is highest (1.24) at −0.70 eV. It stays above half of that from −1.03 to −0.28 eV. Within 1.5 eV of the Fermi level it is lowest (0.36) at +0.95 eV."]}, "run_times": {"this_property": ["Our DFT code, r²SCAN single point with density of states (12 atoms, 7×7×7 k-mesh, 1,872-point k-mesh for the density of states): 22 s on 16 vCPUs (AMD EPYC)."]}}